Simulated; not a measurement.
{"material": "amorphous Si₄₁N₃₀B₂₉ at 2.800 g/cm³", "nominal_atomic_percent": {"B": 29.0, "N": 30.0, "Si": 41.0}, "how_its_cells_were_made": "Learned potentials (NEPs) cooled 6 melts of about 100 atoms (starting temperature 3200 to 3600 K) at 6.9 to 31 K/ps, at the stated density. Of several coolings of each, the amorphous one of lowest energy was annealed by the learned potential PET-MAD. The amorphous ones were 6 from NEP89. VASP, in r²SCAN+rVV10 without spin, then relaxed each glass's atoms at 0 K. Springs hindered gas molecules from forming while it was hot. The density is an input. So fast a quench leaves far more dangling bonds than a real film has, and the composition may really crystallise or unmix.", "cell": "Number 1 of 6. One cell's values scatter about the glass's.", "atoms_in_the_cell": {"B": 29, "N": 29, "Si": 40}, "structure": {"method": "A learned potential's quench, last relaxed in r²SCAN+rVV10 by our DFT code.", "cubic_cell_side_angstrom": 10.301, "positions_angstrom": {"B": [[5.06, 5.55, 7.64], [4.74, 9.5, 3.74], [4.03, 5.45, 2.7], [7.87, 4.23, 4.68], [2.08, 0.86, 2.97], [5.08, 8.37, 7.36], [2.26, 3.85, 3.5], [6.67, 7.22, 6.89], [7.27, 2.97, 1.47], [5.96, 1.74, 10.01], [3.78, 2.11, 5.43], [5.98, 6.97, 9.56], [1.1, 8.12, 1.41], [1.32, 5.33, 4.05], [1.92, 6.12, 5.56], [1.95, 3.71, 1.6], [5.73, 7.19, 3.39], [7.77, 0.85, 6.47], [2.29, 5.24, 2.56], [0.97, 7.56, 6.16], [3.79, 7.62, 0.68], [3.7, 3.33, 4.31], [3.5, 6.57, 6.04], [1.43, 2.78, 10.3], [1.06, 6.15, 7.03], [0.47, 1.16, 3.28], [0.31, 3.12, 1.35], [10.29, 7.9, 2.78], [1.18, 2.57, 2.79]], "N": [[6.52, 8.27, 10.14], [7.68, 4.29, 1.88], [6.69, 5.71, 10.09], [9.51, 0.63, 3.5], [3.93, 9.03, 0.83], [5.73, 6.92, 8.0], [8.39, 5.59, 4.59], [8.49, 8.61, 4.79], [6.02, 0.52, 0.41], [6.31, 8.53, 6.5], [7.6, 9.49, 2.27], [5.03, 0.41, 3.04], [4.84, 4.73, 1.76], [6.76, 2.89, 0.08], [4.99, 1.86, 8.97], [4.56, 6.87, 10.07], [4.49, 5.58, 6.31], [4.86, 1.85, 6.37], [4.9, 9.54, 8.33], [6.51, 3.99, 5.22], [7.26, 0.67, 5.11], [6.57, 6.88, 2.27], [5.78, 8.54, 3.95], [7.24, 1.91, 2.44], [3.72, 8.03, 6.52], [8.81, 3.14, 4.45], [5.73, 4.13, 7.96], [7.62, 2.12, 7.15], [4.73, 6.18, 3.79]], "Si": [[5.28, 9.44, 10.02], [1.42, 7.56, 4.16], [4.94, 4.77, 4.84], [9.36, 4.65, 1.6], [2.16, 8.56, 7.37], [6.21, 2.98, 6.6], [1.68, 0.79, 10.03], [3.91, 3.41, 1.07], [2.21, 6.56, 1.17], [4.44, 0.82, 7.76], [9.73, 5.97, 3.44], [0.34, 1.12, 6.6], [1.47, 5.75, 8.94], [9.58, 9.94, 9.68], [2.18, 0.56, 7.81], [2.02, 3.46, 8.48], [9.03, 9.9, 7.42], [7.36, 8.08, 1.31], [0.27, 3.49, 4.43], [7.01, 4.26, 9.24], [9.71, 5.87, 9.9], [6.47, 0.45, 2.05], [6.41, 5.38, 1.46], [3.15, 8.95, 4.84], [2.38, 9.71, 1.49], [8.93, 4.85, 7.97], [0.98, 4.26, 6.52], [6.93, 9.2, 5.06], [8.16, 6.15, 6.23], [1.23, 8.61, 9.65], [3.88, 1.79, 2.94], [9.4, 8.04, 6.18], [9.52, 7.93, 0.64], [9.78, 1.98, 10.14], [9.04, 9.26, 3.3], [9.22, 2.58, 7.85], [8.15, 1.65, 3.91], [3.66, 5.7, 9.29], [4.3, 3.44, 8.93], [2.24, 0.77, 5.08]]}}, "density": {"method": "It's an input.", "g_per_cm3": 2.8}, "pressure": {"method": "The static pressure at that density, in r²SCAN+rVV10 by our DFT code.", "known_error": "It was within 1.5 GPa of VASP's in 19 films. It depends on the quench, and isn't a prediction of a deposited film's stress.", "gpa": 4.3}, "thermal_conductivity": {"method": "Calculated by the harmonic theory of Allen and Feldman, in r²SCAN+rVV10 without spin, by our plane-wave PAW DFT code. That relaxed the cell's atoms again at its volume, to 0.003 eV/Å, and found its force constants by perturbation theory, at 500 eV and the k-point (¼, ¼, ¼). They were interpolated to 4×4×4 wavevectors. The long-ranged forces of the Born charges are left out in this cell, and the levels there are smeared by 0.05 eV. A mode's diffusivity sums its couplings to the others by the heat flux, and we gave that sum's delta function a Gaussian's standard deviation of 1.7 meV, which is four spacings of the lower half of the modes. The modes have Bose–Einstein statistics, and the structure is frozen at every temperature. Anharmonicity, the long free paths of sound waves, any electrons' heat and a film's interfaces are left out.", "known_error": "It failed its check, and can read far too low. For 17 films of silicon nitride, silicon and carbon at room temperature, it gave a median 0.7 of the measured value, and 0.4 to 1.0 for eight in ten. It told them apart no better than one constant does. Hydrogenated silicon came out at a third of the measured value, and a bulk diamond-like carbon at under a tenth. Three carbon films read 0.8 to 1.5 at room temperature, and 0.4 to 0.9 at 100 K.", "cautions": ["Some of these results are doubtful; see the notes after them."], "at_300_k_w_per_m_k": 1.02, "along_x_y_and_z_at_300_k_w_per_m_k": [0.915, 1.19, 0.956], "by_temperature_w_per_m_k": {"100 K": 0.433, "150 K": 0.664, "200 K": 0.828, "250 K": 0.941, "300 K": 1.02, "400 K": 1.12, "500 K": 1.17, "600 K": 1.2}, "notes_on_the_results": {"cautions": ["In this cell, halving or doubling the Gaussian changes the value at 100 K by 14%.", "Its response to a field was very uneven, or off by over 10% by the program's estimate, so it was run again without the field."]}}, "run_times": ["r²SCAN+rVV10 relaxation, perturbation theory with a field and Allen–Feldman sums in our DFT code (98 atoms): 602 s on 16 vCPUs (AMD EPYC).", "r²SCAN+rVV10 relaxation, perturbation theory and Allen–Feldman sums in our DFT code (98 atoms): 415 s on 16 vCPUs (AMD EPYC)."]}